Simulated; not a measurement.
{"formula": "Li(H2SeO3)(HSeO3)", "space_group": "Pc", "property": "a U for most anions' p and metals' d shells, and the gap", "method": {"name": "ACBN0, starting from the crystal as relaxed in r²SCAN", "program": "Octopus 16.4; Quantum ESPRESSO 7.5", "run_in": "PBEsol+U by ACBN0", "as_run": ["Octopus calculated a U, less its J, for each shell below, from its own orbitals and occupations by ACBN0, self-consistently in PBEsol, without spin or spin–orbit coupling and with no atom moved."], "by_quantity": ["band gap: PBEsol with ACBN0's U's"], "in_general": "ACBN0 gives most anions' p shells and most metals' filled or filling d shells a U, from their Hartree–Fock energy, self-consistently in PBEsol without spin–orbit coupling. Its orbitals aren't orthogonalised, which can change gaps by 1 eV. A magnet starts from its ground state's order, and its orbitals' states aren't searched. On 67 crystals, four magnetic, our tests missed measured gaps by 0.5 eV on average, and by up to 2.4. Octopus calculates the U's and the bands, and Quantum ESPRESSO checks the gap with the same U's. Our own scripts read the gaps from them."}, "notes": ["Octopus calculated a U, less its J, for each shell below, from its own orbitals and occupations by ACBN0, self-consistently in PBEsol, without spin or spin–orbit coupling and with no atom moved.", "The band edges were sought on the k-mesh, and at the ground state's own edges and nearest valleys."], "values": {"band_gap_by_ACBN0_in_eV": 5.38, "mean_U_of_the_most_electronegative_anion's_p_shell_by_ACBN0_in_eV": 7.3}, "structure": {"cell": {"a": 5.46, "b": 7.935, "c": 7.137, "beta": 122.91}, "sites": [["Li", "2a", 0, 0.2395, 0], ["H", "2a", 0.0072, 0.392, 0.6063], ["H", "2a", 0.4996, 0.2269, 0.5605], ["H", "2a", 0.9039, 0.1485, 0.3317], ["Se", "2a", 0.33, 0.1008, 0.7752], ["Se", "2a", 0.6149, 0.3935, 0.2282], ["O", "2a", 0.0764, 0.0247, 0.5226], ["O", "2a", 0.171, 0.2724, 0.8038], ["O", "2a", 0.4164, 0.2904, 0.3009], ["O", "2a", 0.5792, 0.2045, 0.7204], ["O", "2a", 0.8094, 0.2291, 0.1973], ["O", "2a", 0.9015, 0.4801, 0.4811]], "relaxed_in": "r²SCAN", "starting_structure": "a measured one, of the deuterated compound, from the Crystallography Open Database"}, "notes_on_the_results": {"notes": ["Hubbard U: O1 2p 7.23, O2 2p 7.13, O3 2p 7.03, O4 2p 6.98, O5 2p 7.63, O6 2p 7.69, Se1 4p 0.35 and Se2 4p 0.32 eV. No other shell gets one. A state counts towards a U by its share on that shell, so the U is smaller, often by half, where the shell's band mixes with another.", "Band gap: those U's give 5.38 eV (Quantum ESPRESSO, which checks it, gives 5.38 eV). It is indirect, and the least direct one is 5.48 eV. In plain PBEsol, on the same structure, the gap is 4.35 eV."]}, "run_times": {"this_calculation": ["Octopus, PBEsol ACBN0 self-consistent DFT+U ground state with a second run without U (24 atoms, 32 k-points, 32×38×48 real-space grid): 23 min on 16 vCPUs (AMD EPYC)."]}}